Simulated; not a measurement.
{"formula": "Ce2Ni5Zn2", "space_group": "R-3m", "property": "relaxed structure and formation energy", "method": {"name": "r²SCAN", "program": "dft", "known_error": "On alloys and other crystals with few anions or none in our tests, it missed measured formation enthalpies by 0.05 eV per atom and volumes by 1.5% on average. Its competing phases and elements may have used any of our builds. Put on one zero, their energies agreed within 0.13 meV per atom in nine of ten, but about one magnetic run in fifty ended in another state."}, "notes": ["The hull is built from a list of measured and predicted phases of these elements, in the same method. Most of those were relaxed by a learned potential and then loosely by DFT, which in a few left the potential's cell as it was.", "In our tests the cohesive energies of 22 transition metals missed by 0.4 eV per atom on average, and a compound carries its elements' errors in proportion.", "The states at the Fermi level are averaged over about 0.1 eV.", "A label such as Ce1 counts that element's sites, in the structure's order.", "The formation energy is relative to fcc Ce, ferromagnetic fcc Ni and hcp Zn.", "Our list of phases has no other structure of this formula, so none was compared.", "r²SCAN leaves the 4f electron of trivalent Ce at the Fermi level, which can make an insulator a metal. A partly filled 4f shell has several states in r²SCAN, and a calculation can end in one that is up to 0.1 eV per atom above the lowest.", "r²SCAN can give a metal moments that are too large, or that the real one lacks, and can choose the wrong order.", "The moment on Ce is the spin alone, without the orbital moment, which opposes the spin and is usually larger."], "caution": "Some of these results are doubtful; see the notes after them.", "values": {"formation_energy_eV_per_atom": -0.323, "energy_above_hull_meV_per_atom": 42, "cohesive_energy_eV_per_atom": 4.12, "band_gap_eV": 0.0, "states_at_fermi_level_per_eV_per_atom": 1.07, "unenhanced_sommerfeld_coefficient_mJ_per_K2_per_mol_of_atoms": 2.52, "density_g_per_cm3": 8.75, "volume_Å3_per_atom": 14.86, "magnetic_order": "ferromagnetic", "kind_of_order_is_decided_in_this_method": false, "net_moment_μB_per_formula_unit": 1.06, "dimensions_of_bonding": 3, "is_polar": false, "nearest_neighbours_Å": {"Ni–Ni": 2.46, "Zn–Zn": 2.5, "Ni–Zn": 2.53, "Ce–Ni": 2.82}, "neighbours": {"Ce1": "9 Ni (6 at 2.82 and 3 at 3.21 Å), 3 Zn at 3.00 Å and 4 Ce (1 at 3.26 and 3 at 3.30 Å)", "Ce2": "12 Ni (6 at 2.89 and 6 at 3.19 Å), 1 Ce at 3.26 Å and 6 Zn at 3.27 Å", "Ni1 and Ni2": "6 Ni (3 at 2.46 to 2.47 and 3 at 2.89 Å), 3 Zn at 2.53 Å and 3 Ce at 2.89 Å", "Ni3": "6 Ni at 2.46 to 2.52 Å, 1 Zn at 2.54 Å and 5 Ce (2 at 2.82, 2 at 3.19 and 1 at 3.21 Å) [icosahedron]", "Zn1": "6 Ni at 2.54 Å and 6 Ce at 3.00 Å [icosahedron]", "Zn2": "4 Zn at 2.50 Å, 4 Ni at 2.53 Å and 4 Ce at 3.27 Å [icosahedron]"}, "lowest_mixture_of_other_formulas": [{"formula": "CeNi4Zn", "space_group": "F-43m", "share_of_atoms": 0.667, "formation_energy_eV_per_atom": -0.351, "structure_is_by_analogy": true}, {"formula": "CeNiZn2", "space_group": "Cmcm", "share_of_atoms": 0.222, "formation_energy_eV_per_atom": -0.398, "structure_is_from": "Alexandria"}, {"formula": "CeNi", "space_group": "Fd-3m", "share_of_atoms": 0.111, "formation_energy_eV_per_atom": -0.386, "structure_is_from": "Alexandria"}], "energy_above_that_mixture_meV_per_atom": 42}, "measured": ["Measured at 293 K: a = 4.945 Å and c = 36.780 Å (Pavlyuk et al., Acta Crystallographica C, 1995; COD 2004237). The relaxed volume is 3.0% larger. In the measured cell, the relaxed fractional coordinates put every atom within 0.25 Å of its measured place. One Ce atom's nearest Ce in the measured crystal lies at 3.55 Å, and in the relaxed one those two lie 3.26 Å apart. One Ce atom's 6 nearest Zn in the measured crystal lie at a mean of 3.08 Å, and in the relaxed one the same atoms lie at a mean of 3.27 Å. Either the calculation or the measurement may be at fault, since published coordinates are often much less sure than the cell.", "Measured: volume 14.42 Å³/atom (293 K, diffraction)."], "structure": {"cell": {"a": 5.01, "c": 36.908}, "sites": [["Ce", "6c", 0, 0, 0.3548], ["Ce", "6c", 0, 0, 0.4432], ["Ni", "6c", 0, 0, 0.1106], ["Ni", "6c", 0, 0, 0.2231], ["Ni", "18h", 0.1658, 0.8342, 0.723], ["Zn", "3a", 0, 0, 0], ["Zn", "9d", 0.5, 0, 0.5]], "relaxed_in": "r²SCAN", "before_relaxation": {"source": "a measured one from the Crystallography Open Database", "space_group": "R-3m", "cell": {"a": 4.945, "c": 36.78}, "sites": [["Ce", "6c", 0, 0, 0.3535], ["Ce", "6c", 0, 0, 0.4499], ["Ni", "6c", 0, 0, 0.1117], ["Ni", "6c", 0, 0, 0.2219], ["Ni", "18h", 0.1664, 0.8336, 0.7236], ["Zn", "3a", 0, 0, 0], ["Zn", "9d", 0.5, 0, 0.5]]}}, "notes_on_the_results": {"notes": ["DFT reaches this structure both by itself and after a learned potential has taken the relaxation's first steps. No distortion of lower symmetry was looked for, except any that an order of spins or orbitals brings, so the crystal may be unstable against one.", "The relaxed crystal is itself among the listed phases, one from the Materials Project, and the Materials Project or the COD lists a sample in its space group.", "The magnetic order is undecided, since the lowest states are too close to rank with confidence."]}, "run_times": {"relaxation_and_ground_state": ["r²SCAN single point (18 atoms, 49 k-points, spin-polarised): 3.2 min on 4 vCPUs (Intel Xeon).", "r²SCAN single point, 13 runs (spin-polarised): from 56 s (18 atoms, 256 k-points, light settings) to 6.7 min (18 atoms, 242 k-points, light settings) on 16 vCPUs (AMD EPYC), summing to 38 min.", "r²SCAN relaxation, 2 runs (18 atoms, spin-polarised): 2.3 min (100 k-points, 5 steps) and 3.2 min (169 k-points, 6 steps) on 16 vCPUs (AMD EPYC).", "r²SCAN single point, 2 runs (18 atoms): 28 s (49 k-points, spin-polarised) and 32 s (242 k-points, light settings) on 4 vCPUs (Intel Xeon).", "r²SCAN single point, 15 runs (spin-polarised): from 63 s (18 atoms, 336 k-points) to 3.3 min (36 atoms, 200 k-points) on 16 vCPUs (AMD EPYC), summing to 28 min.", "r²SCAN relaxation, 5 runs (36 atoms, 200 k-points, spin-polarised): from 3.1 min (5 steps) to 6.4 min (4 steps) on 16 vCPUs (AMD EPYC), summing to 25 min.", "r²SCAN single point with band energies (18 atoms, 336 k-points, bands at 233 k-points, spin-polarised): 1.7 min on 16 vCPUs (AMD EPYC).", "Together these used 27 vCPU-hours."]}}